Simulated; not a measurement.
{"formula": "CeCu2Si2", "space_group": "I4/mmm", "property": "relaxed structure and ground state", "method": {"name": "r²SCANh", "program": "dft", "in_general": "The crystal is relaxed with density functional theory in a plane-wave PAW code, using r²SCANh, a hybrid of r²SCAN with a tenth of exact exchange, with spin. DFT starts from a learned potential's guess (PET-MAD or PET-OMat) where that lies near the starting structure, and from the starting structure too where the guess goes far. A few collinear magnetic orders are tried wherever a moment survives, and the relaxation keeps the starting symmetry unless such an order lowers it. All this is at 0 K, for perfectly ordered crystals, without zero-point energy, spin–orbit coupling, a Hubbard U or long-range dispersion forces. Here r²SCAN relaxes each crystal first and searches its magnetic orders. r²SCANh then relaxes it again on a coarser k-mesh, and its energy is corrected to the usual mesh by the change that r²SCAN shows between the two. That leaves an error of about 2 meV per atom in an insulator, and up to 20 in a metal. Where both functionals give a crystal no moments and a gap of over 0.15 eV, and r²SCAN shows that the coarser mesh displaces its structure, that is corrected in the same way.", "caveats": ["Elemental Ce has several states of the f electrons in r²SCANh, and we haven't checked that the lowest is found. So a formation energy is less sure than usual."]}, "notes": ["Ce's 4f electrons are in the valence. Functionals often place such levels poorly, and we haven't tested r²SCANh on them.", "r²SCANh began from r²SCAN's result, and ran on a coarser k-mesh. Its energy is corrected to the usual mesh by the change that r²SCAN shows between the two, which in a metal leaves it uncertain by 5 to 20 meV per atom.", "Elemental Ce has several states of the f electrons in r²SCANh, and we haven't checked that the lowest is found. So a formation energy is less sure than usual."], "structure": {"cell": {"a": 4.093, "c": 9.886}, "sites": [["Ce", "2a", 0, 0, 0], ["Cu", "4d", 0, 0.5, 0.25], ["Si", "4e", 0, 0, 0.3779]], "relaxed_in": "r²SCANh", "starting_structure": "a measured one from the Crystallography Open Database", "before_relaxation": {"space_group": "I4/mmm", "cell": {"a": 4.092, "c": 9.91}, "sites": [["Ce", "2a", 0, 0, 0], ["Cu", "4d", 0, 0.5, 0.25], ["Si", "4e", 0, 0, 0.3794]]}}, "values": {"volume_Å3_per_atom": 16.56, "density_g_per_cm3": 6.48, "formation_energy_eV_per_atom": -0.667, "band_gap_eV": 0.0, "magnetic_order": "antiferromagnetic", "net_spin_moment_μB_per_formula_unit": 0.0, "largest_atomic_spin_moment_μB": 0.95}, "measured": ["Measured at 198 K: a = 4.092 Å and c = 9.910 Å (Cao et al., Crystal Growth & Design, 2011; COD 4500157). The relaxed volume is 0.2% smaller. In the measured cell, the relaxed fractional coordinates put every atom within 0.02 Å of its measured place."], "notes_on_the_results": {"notes": ["Relaxed CeCu₂Si₂: space group I4/mmm, 5 atoms in the primitive cell, 16.56 Å³ per atom, 6.48 g/cm³", "Neighbours: Ce has 8 Si at 3.14 Å and 8 Cu at 3.21 Å [2 more Si at 3.74 Å]. Cu has 4 Si at 2.41 Å, 4 Cu at 2.89 Å and 4 Ce at 3.21 Å. Si has 4 Cu at 2.41 Å, 1 Si at 2.41 Å and 4 Ce at 3.14 Å [1 more Ce at 3.74 Å].", "Formation energy: −0.667 eV per atom, from double hcp Ce (space group P6_3/mmc, ferrimagnetic in the lowest state that our search found in r²SCANh; r²SCANh puts this form 228 meV per atom lower than fcc Ce), fcc Cu (space group Fm-3m) and Si (space group Fd-3m).", "Magnetism: antiferromagnetic, with no net moment. Spins are opposed in half of the Ce–Ce pairs at 4.09 Å and in half at 5.73 Å. The spins form alternating (101) layers, 3.8 Å apart. The moments within atomic spheres, whose radii are about 0.4 of each atom's shortest bond and so grow with it, are Ce ±0.95 μB. r²SCAN searched the magnetic orders from five collinear starts, and its best with opposed spins was then relaxed in r²SCANh, as were parallel spins. In r²SCANh it lies 13.0 meV per Ce below them, give or take 100 on these k-meshes, which is too little to rank them. In r²SCAN itself, the best order with opposed spins lies 9.5 meV per Ce below parallel spins.", "r²SCAN had relaxed the crystal to 16.40 Å³ per atom.", "Band gap (r²SCANh): none, so it is a metal."]}, "run_times": {"this_calculation": ["r²SCAN single point, 14 runs: from 13 s (5 atoms, 400 k-points, light settings) to 2.8 min (10 atoms, 108 k-points, spin-polarised) on 4 vCPUs, summing to 10 min.", "r²SCAN single point, 5 runs (10 atoms, spin-polarised): from 13 s (256 k-points, light settings) to 12 min (576 k-points) on 16 vCPUs, summing to 20 min.", "r²SCAN relaxation (5 atoms, 512 k-points, spin-polarised, 7 steps): 2.4 min on 4 vCPUs (Intel Xeon).", "r²SCAN relaxation, 3 runs (spin-polarised): from 22 s (5 atoms, 1,125 k-points, 3 steps) to 7.2 min (10 atoms, 240 k-points, 4 steps) on 16 vCPUs, summing to 8.8 min.", "r²SCANh single point, 4 runs (spin-polarised): from 39 s (5 atoms, 6×6×6 k-mesh) to 13 min (10 atoms, 108 k-points) on 16 vCPUs (AMD EPYC), summing to 21 min.", "PBEsol+U single point, 4 runs (spin-polarised): from 3 s (5 atoms, 32 k-points) to 19 s (10 atoms, 25 k-points) on 4 vCPUs (AMD EPYC), summing to 37 s.", "PBEsol+U search for the lowest filling of the orbitals, 2 runs (spin-polarised, light settings): 5 s (5 atoms, 32 k-points) and 20 s (10 atoms, 25 k-points) on 4 vCPUs (AMD EPYC).", "r²SCANh relaxation, 2 runs (spin-polarised, 4 steps): 2.5 min (5 atoms, 6×6×6 k-mesh) and 17 min (10 atoms, 108 k-points) on 16 vCPUs (AMD EPYC).", "Together these used 19 vCPU-hours."]}}